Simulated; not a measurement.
{"material": "amorphous SiO₂/largely crystalline HfO₂ with an oxide layer of 75% Zr and 25% Pr", "family": "dipole layers between amorphous silica and largely crystalline hafnia", "design": {"dopant": "Pr", "codopant": "Zr", "share": 75}, "added_cations_1e14_per_cm2": {"Pr": 1.81, "Zr": 5.44}, "method": "Learned potentials made this structure. NEP89 quenched the two films, and PET-MAD relaxed them, and then, with every mass set to 25 u, melted the middle of the stack at 5000 K, held it at 3200 K for 4.5 ps, cooled it to 1400 K in 9 ps and then to 100 K, and relaxed it. r²SCAN in our DFT code at 500 eV (PAW, Γ point, dipole correction) then relaxed it for up to 12 steps, towards 0.12 eV/Å. Atoms tagged 0 stayed where the potentials put them, and those tagged 2 moved as one body. The undoped stacks' and crystalline oxides' values were calculated beforehand in our DFT code, with the same PAW files. A threshold shift is the vacuum step of a blank, which is the same stack with a layer of HfO₂, less this stack's. The learned potential is poor for open 4f shells, so it melted La in place of Pr, and only the DFT relaxation tells the two apart. There Pr is trivalent, with its 4f electrons held in the core, so their levels are left out of the gap.", "check_against_measurements": "This method missed its check: for six elements, differences between mean shifts were 0.32 V off, where 0.25 was allowed and predicting no change gives 0.44. That supports a large change's direction, and not its size. The other quantities are unchecked. No measured shift was compared for Pr. No measured shift was compared for Zr.", "limits": "There is no silicon channel, gate metal or fixed charge, and the layer was put at the interface by hand. The potentials have no explicit long-range electrostatics. PET-MAD's energies favour large dipoles more than r²SCAN's do, so it probably exaggerates differences between layers. The slab's free faces can set its gap. The melt's height is fixed by an assumed volume for each oxide, which the added thickness mostly repeats.", "note": "This is one small glass. Its step scatters from glass to glass by 0.6 to 1.2 V, depending on the layer, so only the mean of many is a prediction. A state's shares are as our DFT code divides it among the atoms, and another division would give other shares.", "caution": "Some of these results are doubtful; see the notes after them.", "zero_of_the_shifts": "The blank only adds HfO₂ to HfO₂, which should shift nothing, yet its vacuum step lies 0.26 ± 0.05 V from that of the stack with no layer, for an unknown cause. So the zero of these shifts is unsure by about that much, and those from the blank were mostly more negative than the measured ones.", "threshold_shift_of_all_cells_V": {"mean": -0.261, "standard_error": 0.068, "cells": 128, "mean_from_the_stack_with_no_layer": 0.004}, "r2SCAN": {"vacuum_step_hafnia_less_silica_eV": -1.806, "slab_gap_eV": 4.226, "highest_filled_state_shares": {"O": 0.94, "Si": 0.03, "Hf": 0.0, "Zr": 0.0, "Pr": 0.02}, "lowest_empty_state_shares": {"O": 0.37, "Si": 0.0, "Hf": 0.58, "Zr": 0.05, "Pr": 0.0}, "threshold_shift_V": 1.038, "largest_force_left_eV_per_angstrom": 0.079, "dopants": {"Pr": {"effective_coordination_number": 6.32, "oxygen_bond_angstrom": 2.447, "share_of_its_oxygens_on_Si": 0.71, "share_of_its_oxygens_on_Hf": 0.43}, "Zr": {"effective_coordination_number": 5.27, "oxygen_bond_angstrom": 2.074, "share_of_its_oxygens_on_Si": 0.32, "share_of_its_oxygens_on_Hf": 0.68}}, "Si_O_Si_bridges": 40, "oxygens_on_one_Si": 16, "O_O_bonds": 0}, "structure_from_the_learned_potentials": {"cell_angstrom": [10.5, 10.5, 29.0], "elements": "O Si Si O O Si Si O O Si O O O O O O Si Si O O O O O Si O O O O O Si O O Si Si Si O O O O O Si O Si O O Si O Si O O O O O O Si Si Si O Si O Si O O O O O Si Si Si O O O O O Hf O O O O O Hf O Hf O Hf O O O O Hf O O O O O Hf O Hf Hf O Hf O O Hf Hf O O O O Hf O O Hf O O Hf Hf O Hf Hf O Hf Hf O O O Hf O O O O Hf O Hf O O Hf Hf O O O O O O O Zr O O Zr Pr O Zr O Zr Zr O O O O O Pr O O O Zr O O", "tags": "10001001011011011111001100001111101001110010110010011001110010110010011122221221212122121122222112222121121211221221121211111121211221122211111111111111111111111111111", "positions_angstrom": [[0.327, 1.835, 10.057], [0.858, 0.258, 6.437], [0.683, 7.931, 6.089], [0.767, 7.976, 7.719], [3.24, 4.156, 16.908], [5.648, 7.048, 6.344], [1.409, 3.101, 6.502], [3.1, 4.466, 12.725], [6.904, 7.275, 5.291], [8.917, 3.71, 12.04], [8.017, 4.05, 13.362], [8.52, 2.298, 7.964], [9.146, 5.219, 11.426], [6.838, 7.611, 11.307], [2.857, 6.079, 7.809], [4.472, 8.231, 12.294], [2.118, 5.134, 11.621], [6.332, 0.075, 10.503], [7.63, 10.107, 11.373], [2.742, 5.942, 10.41], [10.346, 3.455, 6.244], [1.143, 9.414, 5.555], [2.369, 9.701, 11.865], [9.604, 5.723, 9.923], [4.306, 6.373, 5.688], [8.108, 4.556, 6.743], [7.948, 8.412, 7.376], [8.141, 2.042, 5.491], [3.874, 0.077, 13.783], [7.647, 2.604, 9.356], [1.667, 5.291, 15.254], [8.341, 6.094, 8.981], [7.453, 8.427, 15.074], [8.178, 8.204, 5.755], [5.273, 7.185, 11.313], [1.36, 10.481, 7.96], [1.685, 6.778, 5.561], [1.647, 3.778, 10.82], [6.215, 9.474, 9.325], [2.294, 8.359, 9.484], [8.206, 0.493, 6.045], [6.148, 6.028, 7.492], [3.13, 0.67, 15.111], [6.993, 0.261, 7.14], [6.08, 8.549, 15.817], [4.521, 5.011, 13.334], [1.627, 2.932, 8.089], [8.802, 3.104, 6.568], [0.06, 9.55, 10.108], [5.395, 8.51, 7.073], [6.852, 3.969, 8.994], [8.36, 2.808, 10.82], [9.292, 8.008, 12.268], [9.749, 0.4, 6.559], [2.838, 5.842, 6.215], [0.824, 3.225, 9.477], [7.815, 8.645, 12.084], [7.266, 8.92, 13.579], [6.639, 9.308, 7.808], [1.596, 1.596, 5.869], [3.917, 9.757, 12.336], [2.412, 4.269, 5.929], [4.68, 7.218, 9.772], [6.572, 1.463, 9.73], [9.667, 7.594, 5.566], [8.064, 9.692, 5.05], [3.132, 6.947, 9.23], [0.899, 9.18, 8.81], [7.376, 5.182, 8.06], [0.093, 6.939, 10.128], [7.19, 1.73, 15.657], [10.264, 4.425, 9.17], [4.527, 6.494, 22.139], [4.197, 8.244, 23.95], [3.048, 9.994, 23.524], [7.006, 4.744, 23.903], [0.35, 4.647, 20.328], [9.45, 8.247, 23.947], [7.048, 9.998, 21.944], [4.32, 6.067, 14.528], [0.385, 1.245, 22.417], [8.646, 8.291, 20.286], [5.641, 4.744, 22.425], [3.404, 2.4, 19.23], [3.051, 2.994, 23.521], [1.754, 4.75, 23.9], [6.466, 10.281, 18.0], [7.054, 6.488, 21.942], [2.763, 4.905, 19.712], [7.586, 6.727, 19.904], [4.524, 2.994, 22.13], [4.523, 9.997, 22.139], [9.776, 6.498, 22.134], [1.752, 1.245, 23.89], [9.449, 4.75, 23.95], [7.266, 9.822, 19.869], [6.019, 8.134, 20.051], [8.304, 6.495, 23.527], [5.64, 1.247, 22.428], [9.447, 1.24, 23.945], [8.303, 2.996, 23.532], [8.526, 9.437, 15.91], [1.799, 2.998, 21.937], [9.253, 4.222, 17.687], [7.031, 3.081, 19.766], [7.055, 2.995, 21.945], [6.111, 1.151, 20.242], [9.775, 2.999, 22.141], [0.154, 9.024, 17.688], [8.267, 0.833, 17.04], [9.769, 9.995, 22.129], [7.008, 8.244, 23.895], [1.469, 3.451, 16.026], [1.799, 9.992, 21.936], [1.804, 6.494, 21.937], [1.575, 3.026, 19.792], [1.263, 6.323, 19.639], [4.194, 1.249, 23.949], [0.044, 9.869, 15.133], [3.051, 6.494, 23.525], [10.038, 4.027, 15.772], [9.387, 7.611, 17.015], [5.468, 8.15, 17.619], [4.117, 9.411, 18.512], [8.171, 4.797, 19.45], [1.93, 0.11, 18.625], [0.39, 4.749, 22.422], [7.516, 7.505, 17.976], [1.756, 8.247, 23.894], [3.747, 8.088, 16.351], [8.25, 7.023, 15.265], [8.303, 9.994, 23.526], [7.005, 1.249, 23.904], [3.283, 6.126, 16.181], [0.809, 8.187, 20.272], [4.196, 4.74, 23.944], [0.389, 8.248, 22.419], [5.637, 8.246, 22.425], [5.229, 5.735, 12.048], [0.742, 3.335, 17.948], [0.141, 10.097, 13.227], [0.418, 1.445, 20.342], [8.403, 2.482, 18.323], [2.202, 1.979, 14.765], [4.953, 0.116, 11.378], [7.009, 3.55, 15.017], [1.214, 6.27, 12.408], [2.021, 10.038, 15.63], [2.324, 8.98, 17.465], [10.063, 5.776, 14.08], [4.039, 0.955, 16.428], [4.563, 0.949, 18.362], [10.275, 3.201, 12.734], [0.288, 10.048, 19.573], [4.375, 4.378, 18.654], [4.869, 6.154, 17.722], [10.021, 1.025, 16.154], [8.888, 0.053, 18.953], [7.628, 4.594, 16.561], [5.711, 2.824, 18.243], [1.124, 1.443, 12.079], [10.087, 6.126, 18.147], [0.184, 7.82, 15.394], [2.121, 6.97, 17.94], [0.668, 8.285, 11.556], [5.305, 3.773, 14.01], [5.736, 4.642, 20.242]]}, "structure_after_r2SCAN": {"cell_angstrom": [10.5, 10.5, 29.0], "elements": "O Si Si O O Si Si O O Si O O O O O O Si Si O O O O O Si O O O O O Si O O Si Si Si O O O O O Si O Si O O Si O Si O O O O O O Si Si Si O Si O Si O O O O O Si Si Si O O O O O Hf O O O O O Hf O Hf O Hf O O O O Hf O O O O O Hf O Hf Hf O Hf O O Hf Hf O O O O Hf O O Hf O O Hf Hf O Hf Hf O Hf Hf O O O Hf O O O O Hf O Hf O O Hf Hf O O O O O O O Zr O O Zr Pr O Zr O Zr Zr O O O O O Pr O O O Zr O O", "tags": "10001001011011011111001100001111101001110010110010011001110010110010011122221221212122121122222112222121121211221221121211111121211221122211111111111111111111111111111", "positions_angstrom": [[0.19, 1.784, 9.909], [0.858, 0.258, 6.437], [0.683, 7.931, 6.089], [0.767, 7.976, 7.719], [2.668, 3.773, 16.676], [5.648, 7.048, 6.344], [1.409, 3.101, 6.502], [3.078, 4.271, 12.565], [6.904, 7.275, 5.291], [8.843, 3.577, 11.977], [7.879, 4.048, 13.187], [8.52, 2.298, 7.964], [9.22, 5.064, 11.357], [6.768, 7.515, 11.197], [2.857, 6.079, 7.809], [4.385, 8.14, 12.234], [2.05, 5.036, 11.577], [6.288, 0.038, 10.489], [7.605, 10.03, 11.326], [2.658, 5.845, 10.358], [10.346, 3.455, 6.244], [1.143, 9.414, 5.555], [2.298, 9.661, 11.797], [9.603, 5.671, 9.867], [4.306, 6.373, 5.688], [8.108, 4.556, 6.743], [7.948, 8.412, 7.376], [8.141, 2.042, 5.491], [3.728, -0.107, 13.76], [7.586, 2.56, 9.311], [1.172, 4.927, 15.02], [8.32, 6.099, 8.989], [7.087, 8.131, 14.897], [8.178, 8.204, 5.755], [5.207, 7.091, 11.277], [1.36, 10.481, 7.96], [1.685, 6.778, 5.561], [1.468, 3.703, 10.815], [6.175, 9.442, 9.313], [2.27, 8.326, 9.49], [8.206, 0.493, 6.045], [6.148, 6.028, 7.492], [2.775, 0.41, 14.971], [6.993, 0.261, 7.14], [5.665, 8.188, 15.542], [4.446, 4.838, 13.254], [1.627, 2.932, 8.089], [8.802, 3.104, 6.568], [0.047, 9.515, 10.116], [5.395, 8.51, 7.073], [6.852, 3.969, 8.994], [8.316, 2.684, 10.764], [9.178, 7.829, 12.21], [9.749, 0.4, 6.559], [2.838, 5.842, 6.215], [0.739, 3.184, 9.419], [7.736, 8.534, 11.988], [7.1, 8.783, 13.451], [6.639, 9.308, 7.808], [1.596, 1.596, 5.869], [3.842, 9.668, 12.281], [2.412, 4.269, 5.929], [4.624, 7.13, 9.75], [6.494, 1.431, 9.704], [9.667, 7.594, 5.566], [8.064, 9.692, 5.05], [3.08, 6.9, 9.232], [0.899, 9.18, 8.81], [7.376, 5.182, 8.06], [0.075, 6.891, 10.102], [6.964, 1.542, 15.491], [10.228, 4.407, 9.047], [3.911, 6.06, 21.882], [3.581, 7.81, 23.693], [2.433, 9.56, 23.267], [6.39, 4.31, 23.647], [-0.191, 4.218, 20.045], [8.834, 7.813, 23.69], [6.433, 9.564, 21.687], [3.995, 5.799, 14.453], [-0.231, 0.81, 22.16], [8.026, 7.807, 20.156], [5.026, 4.31, 22.168], [2.917, 2.025, 19.048], [2.436, 2.56, 23.264], [1.138, 4.316, 23.643], [6.029, 9.919, 17.76], [6.439, 6.054, 21.685], [2.243, 4.482, 19.478], [6.972, 6.283, 19.664], [3.909, 2.56, 21.874], [3.907, 9.563, 21.882], [9.16, 6.064, 21.877], [1.136, 0.81, 23.633], [8.833, 4.316, 23.693], [6.764, 9.368, 19.628], [5.441, 7.716, 19.768], [7.689, 6.061, 23.27], [5.024, 0.813, 22.172], [8.831, 0.806, 23.688], [7.687, 2.562, 23.275], [8.133, 9.1, 15.805], [1.183, 2.564, 21.681], [8.813, 3.87, 17.659], [6.493, 2.682, 19.545], [6.439, 2.561, 21.689], [5.533, 0.72, 20.001], [9.159, 2.564, 21.885], [-0.253, 8.691, 17.476], [7.833, 0.484, 16.88], [9.153, 9.561, 21.872], [6.392, 7.81, 23.639], [0.871, 3.093, 15.745], [1.183, 9.558, 21.68], [1.188, 6.06, 21.68], [1.076, 2.618, 19.55], [0.766, 5.917, 19.415], [3.578, 0.815, 23.693], [-0.317, 9.589, 14.969], [2.435, 6.06, 23.268], [9.407, 3.742, 15.606], [8.953, 7.274, 16.842], [5.008, 7.755, 17.338], [3.682, 9.008, 18.254], [7.678, 4.378, 19.373], [1.551, -0.28, 18.476], [-0.226, 4.315, 22.166], [7.067, 7.179, 17.761], [1.14, 7.812, 23.637], [3.283, 7.712, 16.112], [7.882, 6.711, 15.061], [7.687, 9.56, 23.269], [6.39, 0.815, 23.648], [2.791, 5.745, 15.97], [0.218, 7.759, 20.04], [3.58, 4.306, 23.688], [-0.227, 7.814, 22.162], [5.022, 7.812, 22.168], [5.181, 5.667, 12.049], [0.261, 2.935, 17.692], [-0.028, 9.875, 13.075], [-0.119, 1.052, 20.094], [7.951, 2.08, 18.215], [1.808, 1.669, 14.537], [4.921, 0.046, 11.386], [7.012, 3.406, 14.935], [1.179, 6.185, 12.39], [1.662, 9.751, 15.433], [1.898, 8.61, 17.24], [9.773, 5.671, 13.82], [3.601, 0.7, 16.317], [4.076, 0.555, 18.238], [10.12, 2.994, 12.771], [-0.13, 9.66, 19.361], [3.852, 3.966, 18.376], [4.381, 5.762, 17.495], [9.643, 0.707, 16.016], [8.43, -0.412, 18.786], [7.156, 4.338, 16.655], [5.212, 2.438, 18.026], [0.91, 1.253, 11.932], [9.623, 5.787, 17.99], [-0.17, 7.556, 15.234], [1.66, 6.604, 17.74], [0.611, 8.199, 11.556], [5.304, 3.663, 13.927], [5.192, 4.257, 19.998]]}, "notes_on_the_results": {"known_limit": "Where our DFT code holds a lanthanide's 4f shell in the core, it uses pslibrary's PAW files with an added f projector. That projector was set by agreement with VASP, so a repeat in VASP isn't wholly independent. "}, "run_times": ["melt and quench of 2 cells with the learned potential PET-MAD, 64 runs (167 atoms): 2,138 to 7,939 s each on 4 vCPUs (AMD EPYC, Intel Xeon).", "r²SCAN relaxation in our DFT code, 128 runs (167 atoms): 136 to 1,283 s each on 16 vCPUs (AMD EPYC, Intel Xeon).", "HSE06 single point in our DFT code, 4 runs (167 atoms): 531 to 1,352 s each on 16 vCPUs (AMD EPYC, Intel Xeon)."]}